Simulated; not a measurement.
{"film": "amorphous In–Ga–Zn oxide (In:Ga:Zn = 4:1:1)", "defect": "an added O₂ molecule", "series": "O₂ molecules in amorphous In–Ga–Zn oxide (In:Ga:Zn = 4:1:1), from site to site", "method": "Plane-wave PAW DFT in our DFT code, at the one k-point (¼, ¼, ¼) and at the film's own fixed lattice. r²SCAN found the structures, with the middle of a smooth cutoff at 330 eV in the searches and then at 540 eV. HSE06, DD-PBE0 and HISS are single points at those structures, at 510 eV. DD-PBE0 has 1/ε∞ = 0.257 of exact exchange, by the film's calculated ε∞, and HISS is a double range-separated hybrid. An even number of electrons was relaxed without spin, and then tested for a lower magnetic state in r²SCAN, but not in the hybrids. \"HSE06, relaxed\" is no single point, but has each structure converged again in HSE06. At each charge DFT relaxed starting structures about the site. Where a first round of those gave a form of the wanted sort, with an even number of electrons, a learned potential proposed more. The lowest form of that sort was taken, which needn't be the lowest in the cell. Where hops were searched, it then settled, step by step, into any lower minimum that it reaches with its charge kept, either over less than 0.2 eV or, if that minimum is no hop away, by a way no higher than its lowest hop. The film wasn't annealed about it. The two added O stay bonded: as a molecule at 0, a superoxide at −1 and a peroxide at −2. Unlike other even forms, the molecule was relaxed with spin, as a triplet, and has to keep at least 1.4 of its spin of 2 on its own atoms. Two separate added O may lie lower, and so may the charge −4, as two oxide ions. The first starts lay within about 3.5 Å of the chosen O, and were followed wherever they relaxed to. No dispersion correction was added, which would lower a molecule's energy in the film. Its turning and rattling are treated as harmonic vibrations, which is crude in a wide void. A formation energy has the Fermi level at the same method's conduction edge, counts O from ½O₂ at rest, and has Kumagai and Oba's correction for a charge's images. A level (q/q′) is the Fermi level at which those charges' lowest forms tie. Unless they say otherwise, levels are counted from the same method's conduction edge in the perfect cell, with its atoms at rest, so a positive one is in the band. The valence edge is that cell's highest filled level, and a level under it means that the holes would rather be in the band. Two charges' forms may lie at different places, and what is calculated from both then includes the energy of that move. The edges are from a 2×2×2 mesh through Γ. Electrons that spread over more than a quarter of the atoms are the band's, and give no value. Atoms' charges and spins, lengths and harmonic wavenumbers are r²SCAN's, the last with all but the defect's own atoms held. A free energy adds the ideal gases, those atoms' modes and an O₂'s spin states, less the chosen O's three modes for each O of the film that those atoms include or replace, and no other change in the film's vibrations or edges. To see whether the glass itself had relaxed, each of r²SCAN's forms was undone and relaxed, which can miss a gain. A form one hop away wasn't, and may include one. It's the end of a hop that was recorded, and others may end lower. In, Ga and Zn count as bonded to O, F or N within 2.65, 2.35 and 2.5 Å, and to Cl within 0.35 more. Two anions are bonded within 2.1 Å, or 2.3 with Cl. A metal's count of O leaves out an added O₂. Its bond to O is broken or made if it passes that length by 0.15 Å on both sides. Coordinates are in Å from the middle of the defect's anions, or from the O that has most of a lone hole, as are a form's distances to the chosen site and to other forms. The film's change leaves out any atom that is added or taken out, with its bonds.", "film's_making": "The film is modelled by 7 cubic, periodic and stoichiometric cells of 174 atoms, with no surface and no hydrogen of their own. A learned potential cooled each from a melt, at 10 K/ps from 1,900 to 700 K, at no pressure. 1 more of this film's cells was dropped for beginning to crystallise. r²SCAN relaxed the cells to zero pressure, though a cube keeps a shear stress of about 1 GPa, and aged them: it put a vacancy (neutral, and +2) or a proton at each O, or a hydride beside each metal atom, relaxed, undid that and relaxed again, and kept any form that was over 0.04 eV lower with no O–O or metal–metal bond. A wider search can still find lower ones. A sputtered or ALD film isn't made so, and its structure may differ.", "known_errors": "At 30 sites of ten such defects in three compositions, r²SCAN's search was repeated with up to twice the starts and other random shakes. Of their 55 forms, 51 kept their energy within 0.05 eV. The other four differed by 0.3 to 0.5 eV (20 to 35% of r²SCAN's mean gap), two each way, so a search can miss a lower form. In cells four times as large, relaxed again in r²SCAN at the lower cutoff and with no new search, 55 formation energies moved by 0.13 eV, and 39 levels by 0.12 (root mean squares; both about 9% of that gap). Those of charged added O, of two holes and of two trapped electrons moved by up to 0.5. At the same structures, 16 r²SCAN levels differed in VASP by 0.04 eV, and 47 formation energies by 0.08 (root mean squares; 3 and 6% of that gap). From each method's conduction edge, 27 two-electron levels of added O, and of N, F or Cl in an O's place, lay on average 0.60 eV higher in r²SCAN than in the RPA with G₀W₀'s edge, and 0.42 higher in HSE06 (20 and 14% of G₀W₀'s gap). DD-PBE0's and HISS's differed from the RPA's by 2 and 4% of it (root mean squares).", "lab_check": "No energy or level of this defect in an amorphous film was compared with a measurement, so those and their trends with composition are unchecked. We found no sound measured energy of a peroxide of In, Ga or Zn. In crystals, the enthalpies of making Li₂O₂, SrO₂ and BaO₂ from their metals' oxides and O₂ were compared with measured ones, at 298 K and with r²SCAN's harmonic modes. HSE06's were too high by 0.29 eV for each added O (a root mean square; 49% of their size), which misses our bar of 0.2 eV, DD-PBE0's by 49%, HISS's by 41% and r²SCAN's by 27%. HSE06's changes between metals were off by 17% of the measured changes, within our bar of 50%. HSE06's gap of amorphous InGaZnO₄ is 21% under measured ones, and DD-PBE0's and HISS's are 8 to 9% over.", "cell": {"atoms": "In48 Ga12 Zn12 O102", "side_Å": 13.17, "film's_density_g/cm³": 6.37}, "site": "cell 6, site 121, an O that was chosen beside its cell's widest void", "cell's_gap_eV": {"r²SCAN": 1.11, "HSE06": 2.15, "DD-PBE0": 2.91, "HISS": 3.1, "HSE06, relaxed": 2.23}, "calculated_static_permittivity_in_the_correction": 14.0, "charges": [{"charge": "0", "starting_structures": "28", "it_is": "a triplet O₂ molecule", "bonds": ["O–O at 1.218 Å"], "its_anions": [{"atom": "O", "its_metals_(and_how_many_O_each_has)": "none", "Bader_charge_e": -0.08, "spin": 0.89}, {"atom": "O", "its_metals_(and_how_many_O_each_has)": "In at 2.59 Å (4 O)", "Bader_charge_e": -0.09, "spin": 0.85}], "from_the_chosen_site_Å": 2.34, "film's_change": {"furthest_move": "O by 0.37 Å", "bonds_broken": "1 In–O"}, "its_own_atoms'_wavenumbers_cm⁻¹": [1473, 259, 194, 164, 128, 92], "formation_energy_eV": {"r²SCAN": 0.48, "HSE06": 0.91, "DD-PBE0": 0.9, "HISS": 0.79, "HSE06, relaxed": 0.88}, "to_add_for_a_free_energy_eV": {"against": "0.2 bar of O₂", "100 °C": 0.64, "250 °C": 0.87}}, {"charge": "−1", "starting_structures": "14", "it_is": "a superoxide ion", "bonds": ["O–O at 1.316 Å"], "its_anions": [{"atom": "O", "its_metals_(and_how_many_O_each_has)": "In at 2.22 Å (4 O), In at 2.65 Å (5 O)", "Bader_charge_e": -0.39, "spin": 0.44}, {"atom": "O", "its_metals_(and_how_many_O_each_has)": "In at 2.32 Å (4 O)", "Bader_charge_e": -0.36, "spin": 0.49}], "from_the_chosen_site_Å": 2.22, "film's_change": {"furthest_move": "O by 0.48 Å", "bonds_broken": "1 In–O"}, "atoms_within_3.5_Å_xyz": "O 0.31 0.20 0.55; O -0.31 -0.20 -0.55; In 0.62 -1.29 2.16; O 1.58 -2.00 -0.59; In -0.39 -2.52 -0.59; O -2.16 0.51 1.77; O -1.20 -2.31 1.44; O -2.12 1.20 -1.71; Zn -0.45 1.28 -2.70; In -0.78 1.91 2.25; O 2.56 2.07 -0.53; O 1.26 0.39 -3.06; O 0.42 0.39 3.37; O 0.66 3.11 1.27; In -3.15 1.35 0.11", "its_own_atoms'_wavenumbers_cm⁻¹": [1189, 407, 325, 216, 199, 165], "highest_filled_Kohn–Sham_level,_where_it's_over_the_valence_edge_and_lies_at_the_defect,_from_the_conduction_edge_eV": {"r²SCAN": -0.62, "HSE06": -1.72, "DD-PBE0": -2.49, "HISS": -2.74, "HSE06, relaxed": -1.72}, "formation_energy_eV": {"r²SCAN": -0.01, "HSE06": 0.16, "DD-PBE0": -0.19, "HISS": -0.47, "HSE06, relaxed": 0.1}, "of_which_the_images'_correction_in_r²SCAN_eV": 0.08, "to_add_for_a_free_energy_eV": {"against": "0.2 bar of O₂", "100 °C": 0.71}}, {"charge": "−2", "starting_structures": "40", "it_is": "a peroxide ion", "bonds": ["O–O at 1.485 Å"], "its_anions": [{"atom": "O", "its_metals_(and_how_many_O_each_has)": "Zn at 2.13 Å (4 O), In at 2.19 Å (4 O)", "Bader_charge_e": -0.72}, {"atom": "O", "its_metals_(and_how_many_O_each_has)": "In at 2.17 Å (5 O), In at 2.32 Å (4 O)", "Bader_charge_e": -0.69}], "from_the_chosen_site_Å": 2.35, "film's_change": {"furthest_move": "Zn by 0.83 Å", "move_over_0.5_Å": "2 Zn, 1 In and 1 O", "bonds_broken": "3 In–O and 2 Zn–O", "bonds_made": "1 In–O and 1 Zn–O"}, "atoms_within_3.5_Å_xyz": "O -0.47 -0.36 -0.45; O 0.47 0.36 0.45; Zn -0.14 0.91 -2.12; In 1.26 -1.14 1.79; In -0.17 -2.52 -0.57; O 1.81 -1.95 -0.30; In -0.27 1.70 2.19; O -2.00 0.65 1.85; Zn -2.32 -1.22 1.08; O -0.75 -2.23 1.61; O -1.85 1.49 -1.66; O 1.54 0.34 -2.78; In -2.90 1.57 0.13; O 0.81 0.23 3.36", "its_own_atoms'_wavenumbers_cm⁻¹": [865, 475, 389, 318, 274, 214], "highest_filled_Kohn–Sham_level,_where_it's_over_the_valence_edge_and_lies_at_the_defect,_from_the_conduction_edge_eV": {"r²SCAN": -0.44, "HSE06": -1.54, "DD-PBE0": -2.3, "HISS": -2.52, "HSE06, relaxed": -1.47}, "formation_energy_eV": {"r²SCAN": -0.04, "HSE06": 0.04, "DD-PBE0": -0.65, "HISS": -1.04, "HSE06, relaxed": -0.13}, "of_which_the_images'_correction_in_r²SCAN_eV": 0.39, "to_add_for_a_free_energy_eV": {"against": "0.2 bar of O₂", "100 °C": 0.76}}], "between_the_charges'_forms_in_r²SCAN_Å": {"0 and −1": 0.3, "0 and −2": 0.5, "−1 and −2": 0.3}, "levels_from_the_conduction_edge_eV": {"(0/−2)": {"r²SCAN": -0.26, "HSE06": -0.44, "DD-PBE0": -0.77, "HISS": -0.92, "HSE06, relaxed": -0.5}, "(0/−1)": {"r²SCAN": -0.49, "HSE06": -0.75, "DD-PBE0": -1.09, "HISS": -1.26, "HSE06, relaxed": -0.78}, "(−1/−2)": {"r²SCAN": -0.02, "HSE06": -0.12, "DD-PBE0": -0.45, "HISS": -0.57, "HSE06, relaxed": -0.23}}, "correlation_energy_U,_the_second_electron's_level_less_the_first's_eV": {"r²SCAN": 0.47, "HSE06": 0.63, "DD-PBE0": 0.64, "HISS": 0.69, "HSE06, relaxed": 0.55}, "stablest_of_these_charges_at_the_conduction_edge,_before_any_hop": {"r²SCAN": "−2", "HSE06": "−2", "DD-PBE0": "−2", "HISS": "−2", "HSE06, relaxed": "−2"}, "those_methods_agree_on_it": true, "note_on_the_runs": "A run of rough relaxations has up to four, with the time of all and the steps of the longest.", "run_times": ["rough r²SCAN relaxations of a search, in our DFT code, 8 runs (174 to 176 atoms): 61 to 3,338 s each on 8 vCPUs (AMD EPYC, Intel Xeon).", "rough r²SCAN relaxations of a search, in our DFT code, 28 runs (174 to 176 atoms): 90 to 3,223 s each on 4 vCPUs (AMD EPYC, Intel Xeon).", "relaxations with a learned potential, and not DFT, 2 runs (176 atoms): 4 s each on one shared H100.", "r²SCAN relaxation and single point, in our DFT code (176 atoms): 1,463 s on 16 vCPUs (Intel Xeon).", "single points in HSE06, DD-PBE0, HISS, with the search for lower states, in our DFT code, 3 runs (176 atoms): 50 to 306 s each on one H100.", "HSE06 relaxation and single point, in our DFT code, 3 runs (176 atoms): 29 to 80 s each on one H100.", "r²SCAN force constants by finite differences, in our DFT code, 4 runs (174 to 176 atoms): 460 to 2,693 s each on 8 vCPUs (AMD EPYC, Intel Xeon).", "r²SCAN relaxation and single point, in our DFT code, 3 runs (174 to 176 atoms): 290 to 462 s each on 8 vCPUs (AMD EPYC, Intel Xeon).", "the molecule O₂ in each method, in our DFT code (2 atoms): 58 s on one H200.", "single points in HSE06, DD-PBE0, HISS, with the search for lower states, in our DFT code (174 atoms): 40 s on one H200.", "HSE06 relaxation and single point, in our DFT code (174 atoms): 30 s on one H200.", "single points in r²SCAN, HSE06, DD-PBE0, HISS, with the search for lower states, in our DFT code (174 atoms): 136 s on one H200.", "single points in HSE06, with the search for lower states, in our DFT code (174 atoms): 39 s on one H200."]}